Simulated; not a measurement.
{"formula": "MnRhCu2", "space_group": "P4/mmm", "property": "magnetocrystalline anisotropy and orbital moments", "method": {"name": "r²SCAN with spin–orbit coupling, in the projected form, by second variation, summed by tetrahedra", "program": "dft", "known_error": "On 20 ferromagnetic metals in our tests, given their measured structures and orders, it had the measured easy direction for 16 and the anisotropy constant within a factor of two for 10, but another order can reverse its sign. r²SCAN has no unique form for spins that can tilt. On 60 random magnets with small cells, in the DFT code but with smearing, older PAW data and coarser k-meshes, the spin–orbit part in its multicollinear form, which we trust less, differed from the projected form's by a median of 21%, and had the other sign for 6. In the projected form, second variation came within 10% of self-consistent runs for 56 of the 58 of those that had both."}, "notes": ["The anisotropy is for 0 K, and includes the dipolar energy. We haven't tested the orbital moments against measurements.", "The remaining notes are on the crystal's structure and ground state.", "r²SCAN can give a metal moments that are too large, or that the real one lacks, and can choose the wrong order."], "structure": {"cell": {"a": 3.647, "c": 3.847}, "sites": [["Mn", "1a", 0, 0, 0], ["Rh", "1c", 0.5, 0.5, 0], ["Cu", "2e", 0, 0.5, 0.5]], "relaxed_in": "r²SCAN", "starting_structure": "a calculated one from the Alexandria database"}, "values": {"anisotropy_constant_MJ_per_m3": -0.26, "anisotropy_energy_meV_per_magnetic_atom": -0.082, "easy_plane_at_right_angles_to": "c", "direction_is_clear_of_the_k_point_error": true, "orbital_moments_μB": {"spins along c": {"Mn": 0.024, "Rh": -0.014}, "spins along a": {"Mn": 0.015, "Rh": -0.008}}}, "ground_state": {"method": "r²SCAN", "program": "dft", "energy_above_hull_meV_per_atom": 38, "magnetic_order": "antiferromagnetic"}, "notes_on_the_results": {"notes": ["In the calculated order, spins are parallel out to 3.65 Å, and opposed in all of the Mn–Mn pairs at 3.85 Å and in none at 5.16 Å. The real crystal's pattern can be another.", "Spin–orbit coupling is added to the collinear state by second variation. In r²SCAN the spin moments within atomic spheres are Mn ±3.90, Rh ±0.18 μB.", "The spins lie in the plane at right angles to c. Along c they cost 0.082 meV per magnetic atom more, so K = −0.256 MJ/m³, to within about 0.092 from the k-points and how they are summed.", "In meV per magnetic atom, the energy along a less that along c is made of +0.121 from spin–orbit coupling in second variation with smearing, −0.059 from removing the smearing and −0.144 from the dipolar fields between the atoms (without a sample's shape). Half the change in each element's spin–orbit energy is Mn +0.041, Rh +0.083, Cu −0.015. That splits what two elements cause together equally between them, and would add up to the first part if second order were exact.", "Orbital moments are means over a site's atoms, projected on orthogonalised (Löwdin) atomic orbitals, in second variation, and positive where parallel to the atom's spin.", "The dipolar part is summed over the spin density of the run without spin–orbit coupling. It leaves out each atom's field on itself, taking an atom to be all the points that lie nearest to it. With touching spheres as the atoms, it would be −0.143 meV per magnetic atom, in place of −0.144.", "In its projected form, r²SCAN sees the spin density only along the direction that is being tested, so a tilt of the spins away from that direction has no exchange field.", "The finest k-mesh has 11,664 points. The directions' energies are summed on it by tetrahedra, which have no smearing but converge more slowly with the k-mesh. The density, the spin and orbital moments and the elements' shares have a Gaussian smearing of 0.1 eV. The PAW data and the cutoff, of 528 eV, are the defaults of the DFT code."]}, "run_times": {"this_property": ["r²SCAN single point (8 atoms, 432 k-points, spin-polarised): 13 s on 4 vCPUs (Intel Xeon).", "NumPy and SciPy, dipolar sum over the spin density: 2 s on 4 vCPUs (Intel Xeon).", "r²SCAN single point with force-theorem magnetic anisotropy, continued from the converged state, 2 runs (8 atoms, 432 k-points, spin-polarised): 2.3 min (3,456-point k-mesh for the non-self-consistent bands) and 5.3 min (11,664-point k-mesh for the non-self-consistent bands) on 4 vCPUs (Intel Xeon).", "Together these used 31 vCPU-minutes."]}}